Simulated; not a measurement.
{"formula": "Sc4GaTe", "space_group": "Pnma", "property": "relaxed structure and formation energy", "method": {"name": "r²SCAN", "program": "dft", "known_error": "On alloys and other crystals with few anions or none in our tests, it missed measured formation enthalpies by 0.05 eV per atom and volumes by 1.5% on average. Its competing phases and elements may have used any of our builds. Put on one zero, their energies agreed within 0.13 meV per atom in nine of ten, but about one magnetic run in fifty ended in another state."}, "notes": ["A learned potential took the relaxation's first steps, and DFT finished it. No distortion of lower symmetry was looked for, except any that an order of spins or orbitals brings, so the crystal may be unstable against one.", "The values with spin–orbit coupling rest on a further run, with no atom moved and the spins started along c. All the others leave it out.", "The hull is built from a list of measured and predicted phases of these elements, in the same method. Most of those were relaxed by a learned potential and then loosely by DFT, which in a few left the potential's cell as it was.", "In our tests the cohesive energies of 22 transition metals missed by 0.4 eV per atom on average, and a compound carries its elements' errors in proportion.", "The states at the Fermi level are averaged over about 0.1 eV.", "A label such as Sc1 counts that element's sites, in the structure's order.", "The formation energy is relative to hcp Sc (ferromagnetic in r²SCAN, unlike the real metal; the moments lower that metal by about 40 meV per Sc atom), α-Ga and trigonal Te.", "Our list of phases has no other structure of this formula, so none was compared."], "structure": {"cell": {"a": 7.632, "b": 4.033, "c": 17.376}, "sites": [["Sc", "4c", 0.0091, 0.25, 0.0646], ["Sc", "4c", 0.3557, 0.25, 0.9473], ["Sc", "4c", 0.3695, 0.25, 0.149], ["Sc", "4c", 0.4472, 0.25, 0.709], ["Ga", "4c", 0.2403, 0.25, 0.5539], ["Te", "4c", 0.2463, 0.25, 0.311]], "relaxed_in": "r²SCAN", "before_relaxation": {"source": "a calculated one from the Alexandria database", "space_group": "Pnma", "cell": {"a": 7.664, "b": 3.963, "c": 17.623}, "sites": [["Sc", "4c", 0.0049, 0.25, 0.0654], ["Sc", "4c", 0.356, 0.25, 0.9454], ["Sc", "4c", 0.3677, 0.25, 0.1509], ["Sc", "4c", 0.4503, 0.25, 0.7099], ["Ga", "4c", 0.238, 0.25, 0.5527], ["Te", "4c", 0.244, 0.25, 0.311]]}}, "values": {"formation_energy_eV_per_atom": -0.734, "energy_above_hull_meV_per_atom": 16, "cohesive_energy_eV_per_atom": 4.27, "band_gap_eV": 0.0, "states_at_fermi_level_per_eV_per_atom": 0.62, "unenhanced_sommerfeld_coefficient_mJ_per_K2_per_mol_of_atoms": 1.45, "density_g_per_cm3": 4.68, "volume_Å3_per_atom": 22.28, "magnetic_order": "ferrimagnetic", "kind_of_order_is_decided_in_this_method": false, "net_moment_μB_per_formula_unit": 0.01, "formation_energy_with_spin_orbit_eV_per_atom": -0.731, "band_gap_with_spin_orbit_eV": 0.0, "states_at_fermi_level_with_spin_orbit_per_eV_per_atom": 0.62, "dimensions_of_bonding": 3, "is_polar": false, "nearest_neighbours_Å": {"Sc–Ga": 2.74, "Sc–Te": 2.95}, "neighbours": {"Sc1": "3 Ga (2 at 2.79 and 1 at 2.91 Å), 1 Te at 2.95 Å and 8 Sc at 3.02 to 3.44 Å", "Sc2": "3 Ga (2 at 2.83 and 1 at 2.94 Å), 2 Te at 3.21 Å and 8 Sc at 3.34 to 3.51 Å", "Sc3": "2 Ga at 2.74 Å, 2 Te at 2.96 and 2.97 Å and 8 Sc at 3.12 to 3.51 Å", "Sc4": "4 Te (2 at 3.06 and 2 at 3.11 Å), 1 Ga at 3.12 Å and 6 Sc (2 at 3.24, 2 at 3.32 and 2 at 3.48 Å)", "Ga": "9 Sc at 2.74 to 3.12 Å", "Te": "9 Sc at 2.95 to 3.21 Å"}, "lowest_mixture_of_other_formulas": [{"formula": "Sc6GaTe2", "space_group": "Pnma", "share_of_atoms": 0.75, "formation_energy_eV_per_atom": -0.819, "structure_is_by_analogy": true}, {"formula": "Sc2Ga", "space_group": "P6_3/mmc", "share_of_atoms": 0.25, "formation_energy_eV_per_atom": -0.543, "structure_is_by_analogy": true}], "energy_above_that_mixture_meV_per_atom": 16}, "notes_on_the_results": {"notes": ["Through its 1 Te, Sc1 shares corners with 8 Sc (Sc–Te–Sc 65 to 139°). Through their 2 Te, Sc2 and Sc3 each share edges with 2 Sc, and corners with 12 Sc (Sc–Te–Sc 66 to 141°). Through its 4 Te, Sc4 shares edges with 8 Sc, and corners with 16 Sc (Sc–Te–Sc 65 to 139°). That count leaves out Ga.", "The relaxed crystal is itself among the listed phases, one from Alexandria.", "The magnetic order is undecided, since the lowest states are too close to rank with confidence. Its opposed Sc moments are equal, as in an antiferromagnet, and it counts as ferrimagnetic only because the cell that was calculated lacks the symmetry that relates their sites in the structure that is given. DFT often gives a metal weak moments that the real one lacks, so this one's may not be real."]}, "run_times": {"relaxation_and_ground_state": ["The learned potential PET-MAD, first guess at the structure, which DFT may not use (24 atoms): 11 s on 4 vCPUs (AMD EPYC).", "r²SCAN single point, 2 runs (24 atoms): 19 s (64 k-points, light settings) and 44 s (16 k-points, spin-polarised) on 4 vCPUs (AMD EPYC).", "r²SCAN single point, 16 runs (spin-polarised): from 19 s (24 atoms, 64 k-points, light settings) to 10 min (48 atoms, 108 k-points) on 16 vCPUs, summing to 36 min.", "r²SCAN relaxation, 2 runs (spin-polarised): 2.8 min (24 atoms, 80 k-points, 7 steps) and 4.5 min (48 atoms, 48 k-points, 5 steps) on 16 vCPUs.", "r²SCAN single point with band energies (48 atoms, 108 k-points, bands at 138 k-points, spin-polarised): 7.1 min on 16 vCPUs (AMD EPYC).", "r²SCAN single point with density of states (48 atoms, 24 k-points, 192-point k-mesh for the density of states, spin-polarised): 3.1 min on 16 vCPUs (AMD EPYC).", "r²SCAN+SOC single point with density of states (48 atoms, 24 k-points, 192-point k-mesh for the density of states): 14 min on 16 vCPUs (AMD EPYC).", "Together these used 18 vCPU-hours."]}}